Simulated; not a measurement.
{"formula": "CuZn3Se4", "space_group": "P-43m", "property": "magnetic moments under pressure", "method": {"name": "r²SCAN, from cells of slightly less and more volume with the shape and atoms relaxed, at 0 K", "program": "dft", "known_error": "In our tests of r²SCAN on three strongly magnetic metals, the net moment's fall with pressure was within 12% of the measured one in two of them, but three times too small in YFe₂, and in 29 crystals whose d ln m/d ln V was 1 or more, another meta-GGA found no magnetic order in half, and typically differed by a factor of two in the rest."}, "caution": "The crystal's structure or ground state is in some doubt; see the notes after the results.", "structure": {"cell": {"a": 5.61}, "sites": [["Cu", "1a", 0, 0, 0], ["Zn", "3c", 0, 0.5, 0.5], ["Se", "4e", 0.2462, 0.2462, 0.2462]], "relaxed_in": "r²SCAN", "starting_structure": "a calculated one from the Alexandria database"}, "values": {"log_moment_slope_with_log_volume": null, "hydrostatic_bulk_modulus_GPa": 65.7}, "ground_state": {"method": "r²SCAN", "program": "dft", "energy_above_hull_meV_per_atom": 49, "magnetic_order": "antiferromagnetic", "kind_of_order_is_decided_in_this_method": false}, "notes_on_the_results": {"notes": ["With 2% less and more volume (steps of 0.02 in ln V), and the shape and atoms relaxed, in the same magnetic order, the pressure changes by +1.37 and −1.25 GPa, which is a bulk modulus of 65.7 GPa.", "The moments are too weak for a slope, at 0.035 μB per atom. From the squeezed cell to the stretched one, the integral of the spin density's size is 0.021, 0.035 and 0.045 μB per atom.", "The remaining notes are on the crystal's structure and ground state.", "The magnetic order is undecided, since the lowest states are too close to rank with confidence. Only some starts reach its moments, and DFT often gives such a metal moments that the real one lacks, so this one's may not be real."]}, "run_times": {"this_property": ["r²SCAN relaxation in a fixed cell, 3 runs (16 atoms, 7×7×7 k-mesh, spin-polarised): from 16 s (1 step) to 26 s (2 steps) on 16 vCPUs (Intel Xeon), summing to 62 s."]}}